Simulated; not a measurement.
{"formula": "Ni5Cu2Zn", "space_group": "I4/mmm", "property": "magnetic ground state among collinear orders", "method": {"name": "r²SCAN", "program": "dft", "known_error": "On metals of V to Ni other than oxides and halides in our tests, it told rightly whether a magnet has a net moment or is an antiferromagnet in 82 of 96, made strong magnets' net moments 14% too large on average, and gave moments to 13 of 22 that have no magnetic order. Its competing phases and elements may have used any of our builds. Put on one zero, their energies agreed within 0.13 meV per atom in nine of ten, but about one magnetic run in fifty ended in another state."}, "notes": ["The moments are spins alone, and a site's is that within a sphere whose radius is about 0.4 of its atom's shortest bond.", "A label such as Ni1 counts that element's sites, in the structure's order.", "Moments that are too large can reverse the polarisation's sign, as they do in iron.", "In our tests r²SCAN made most magnetic metals' net moments too large, a few by over half. A weak moment can be several times too large, and even a large one may not be real."], "caution": "Some of these results are doubtful; see the notes after them.", "structure": {"cell": {"a": 3.541, "c": 13.978}, "sites": [["Ni", "2a", 0, 0, 0], ["Ni", "8g", 0, 0.5, 0.1243], ["Cu", "4e", 0, 0, 0.2501], ["Zn", "2b", 0, 0, 0.5]], "relaxed_in": "r²SCAN", "starting_structure": "a calculated one from the Alexandria database"}, "values": {"magnetic_order": "ferromagnetic", "kind_of_order_is_decided_in_this_method": false, "net_moment_μB_per_formula_unit": 2.09, "magnetisation_T": 0.28, "site_moments_μB": {"Ni1": 0.62, "Ni2": 0.43}, "spin_polarisation_at_fermi_level_percent": -48, "list_of_orders": [{"order": "parallel spins", "energy_meV_per_magnetic_atom": 0}, {"order": "spins opposed in all of the Ni2–Ni2 pairs at 3.51 Å and none of the Ni1–Ni1 pairs at 3.54 Å", "energy_meV_per_magnetic_atom": 2.1}, {"order": "spins opposed in half of the Ni1–Ni1 pairs at 3.54 Å (0.4 μB on only 3/5 of the Ni)", "energy_meV_per_magnetic_atom": 31}]}, "ground_state": {"method": "r²SCAN", "program": "dft", "energy_above_hull_meV_per_atom": 38}, "notes_on_the_results": {"notes": ["By their coarse meshes of k-points, the list's energies can be several meV off.", "The polarisation is averaged over about 0.1 eV, and is negative since it favours the minority spin.", "The magnetic order is undecided, since the lowest states are too close to rank with confidence. One of them has opposed spins and no net moment, and the values are for another.", "This is the lowest state found from 16 collinear starts. The list's distances and energies, per Ni, are from rougher runs with fewer k-points, on the structure relaxed from parallel spins. With the full k-points, and relaxed only where that promised a gain, the best other state lies 1.6 meV per Ni higher. The list leaves out further states, from +35 up."]}}